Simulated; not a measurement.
{"formula": "AlO(OH)", "space_group": "Pmn2_1", "property": "the elastic constants, and the bulk, shear and Young's moduli", "method": {"name": "small strains, starting from the crystal as relaxed in RPBE", "program": "our DFT code", "run_in": "RPBE", "as_run": ["Our DFT code strained the relaxed crystal, in RPBE."], "by_quantity": ["bulk modulus: RPBE, Hill's mean"], "in_general": "The cell is strained slightly along each independent direction, its atoms are relaxed, and the elastic constants are read from the stresses, in the ground state's own method and magnetic order. The moduli are Hill's means for a dense polycrystal at 0 K. They say how a perfect crystal gives at first, and nothing of when it yields or breaks. Our DFT code, VASP or ABINIT gives the forces and stresses, and our own scripts fit the constants to them. Outside our DFT code they also relax the atoms, and they correct VASP's stress for its cutoff."}, "notes": ["Our DFT code strained the relaxed crystal, in RPBE."], "structure": {"cell": {"a": 2.881, "b": 4.332, "c": 4.836}, "sites": [["Al", "2a", 0, 0.2174, 0], ["O", "2a", 0, -0.0009, 0.3391], ["O", "2a", 0, 0.5064, 0.6401], ["H", "2a", 0, 0.3178, 0.5161]], "relaxed_in": "RPBE", "starting_structure": "a measured one from the Crystallography Open Database"}, "values": {"bulk_modulus_in_GPa": 122, "shear_modulus_in_GPa": 112, "Young's_modulus_in_GPa": 258}, "notes_on_the_results": {"notes": ["Elastic constants in GPa (atoms relaxed under strains of about 1%, x along a and y in the plane of a and b): C₁₁ = 376, C₁₂ = 60.2, C₁₃ = 97.7, C₂₂ = 242, C₂₃ = −3.8, C₃₃ = 245, C₄₄ = 117, C₅₅ = 112, C₆₆ = 104.", "A polycrystal, by Hill's mean: bulk modulus 122 GPa, shear modulus 112 GPa, Young's modulus 258 GPa, Poisson's ratio 0.15."]}, "run_times": {"this_calculation": ["Our DFT code, RPBE relaxation in a fixed cell for the elastic constants, 7 runs (8 atoms, 300 k-points): from 5 s (3 steps) to 15 s (5 steps) on 4 vCPUs (AMD EPYC), summing to 90 s."]}}